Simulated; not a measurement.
{"material": "amorphous SiO₂/largely crystalline HfO₂ with an oxide layer of 50% Hg and 50% Ta", "family": "dipole layers between amorphous silica and largely crystalline hafnia", "design": {"dopant": "Hg", "codopant": "Ta", "share": 50}, "added_cations_1e14_per_cm2": {"Hg": 3.63, "Ta": 3.63}, "method": "Learned potentials made this structure. NEP89 quenched the two films, and PET-MAD relaxed them, and then, with every mass set to 25 u, melted the middle of the stack at 5000 K, held it at 3200 K for 4.5 ps, cooled it to 1400 K in 9 ps and then to 100 K, and relaxed it. r²SCAN at 500 eV (PAW, Γ point, dipole correction) then relaxed it for up to 12 steps, towards 0.12 eV/Å. Atoms tagged 0 stayed where the potentials put them, and those tagged 2 moved as one body. The undoped stacks' and crystalline oxides' values were calculated beforehand in the DFT code, with the same PAW files. A threshold shift is the vacuum step of a blank, which is the same stack with a layer of HfO₂, less this stack's.", "check_against_measurements": "This method missed its check: for six elements, differences between mean shifts were 0.32 V off, where 0.25 was allowed and predicting no change gives 0.44. That supports a large change's direction, and not its size. The other quantities are unchecked. No measured shift was compared for Hg.", "limits": "There is no silicon channel, gate metal or fixed charge, and the layer was put at the interface by hand. The potentials have no explicit long-range electrostatics. PET-MAD's energies favour large dipoles more than r²SCAN's do, so it probably exaggerates differences between layers. The slab's free faces can set its gap. The melt's height is fixed by an assumed volume for each oxide, which the added thickness mostly repeats.", "note": "This is one small glass. Its step scatters from glass to glass by 0.6 to 1.2 V, depending on the layer, so only the mean of many is a prediction. A state's shares are as the DFT code divides it among the atoms, and another division would give other shares.", "zero_of_the_shifts": "The blank only adds HfO₂ to HfO₂, which should shift nothing, yet its vacuum step lies 0.26 ± 0.05 V from that of the stack with no layer, for an unknown cause. So the zero of these shifts is unsure by about that much, and those from the blank were mostly more negative than the measured ones.", "r2SCAN": {"vacuum_step_hafnia_less_silica_eV": -1.162, "slab_gap_eV": 3.739, "highest_filled_state_shares": {"O": 0.91, "Si": 0.0, "Hf": 0.03, "Ta": 0.02, "Hg": 0.04}, "lowest_empty_state_shares": {"O": 0.53, "Si": 0.04, "Hf": 0.03, "Ta": 0.04, "Hg": 0.36}, "threshold_shift_V": 0.06, "largest_force_left_eV_per_angstrom": 0.074, "dopants": {"Hg": {"effective_coordination_number": 2.01, "oxygen_bond_angstrom": 2.001, "share_of_its_oxygens_on_Si": 0.5, "share_of_its_oxygens_on_Hf": 0.25}, "Ta": {"effective_coordination_number": 5.3, "oxygen_bond_angstrom": 1.958, "share_of_its_oxygens_on_Si": 0.11, "share_of_its_oxygens_on_Hf": 0.68}}, "Si_O_Si_bridges": 45, "oxygens_on_one_Si": 6, "O_O_bonds": 0}, "structure_from_the_learned_potentials": {"cell_angstrom": [10.5, 10.5, 29.0], "elements": "O Si O Si O O Si Si O Si O Si O O O O Si O O O O Si Si O O O Si O O O O O Si O O O O Si O O O O Si O O Si Si Si O O O Si O O Si O O O O O O Si Si O O O O O Si Si Si Si O O O O O Hf O Hf O Hf O O O O Hf O O O Hf O O O Hf Hf O O O O O Hf O O O Hf O O O O O Hf Hf Hf Hf Hf Hf O O Hf O O O O Hf Hf O Hf O O Hf O Hf O O O O Hf Hf Hf O O O O Ta Hg O Hg Ta O O O O Hg O O O Ta O O O O O O Ta Hg", "tags": "1100011110000011101010000110011010101000100101000000110010011111111111001212111211112212122112111112212212221221121221222122121222221111221212111111111111111111111111", "positions_angstrom": [[1.398, 9.313, 12.612], [6.879, 2.225, 11.025], [5.775, 4.204, 5.341], [0.482, 7.724, 5.984], [7.397, 4.171, 7.351], [2.671, 3.782, 9.817], [5.229, 0.131, 10.058], [1.654, 0.206, 11.815], [6.713, 3.522, 11.993], [7.151, 4.893, 5.904], [1.87, 5.605, 8.22], [2.647, 4.184, 8.23], [4.549, 8.046, 6.242], [10.038, 4.964, 7.216], [6.971, 2.586, 9.449], [6.876, 5.29, 10.189], [6.366, 6.702, 9.616], [0.224, 9.252, 5.44], [7.696, 7.639, 9.418], [6.677, 8.81, 7.355], [5.591, 1.246, 11.185], [1.114, 0.074, 5.893], [10.056, 5.0, 5.585], [2.691, 8.866, 8.146], [0.391, 0.531, 7.261], [0.965, 4.859, 11.746], [2.514, 4.572, 11.26], [0.072, 7.45, 7.56], [1.223, 1.496, 5.112], [10.146, 5.839, 9.71], [0.36, 1.206, 11.948], [8.544, 4.627, 5.08], [3.083, 9.923, 9.328], [0.797, 4.043, 5.104], [3.101, 3.616, 12.409], [3.434, 2.932, 5.396], [6.688, 10.136, 9.57], [5.918, 7.465, 6.873], [4.088, 4.281, 7.495], [10.306, 6.548, 5.102], [4.492, 7.839, 13.258], [8.363, 1.619, 7.446], [0.286, 5.98, 8.24], [9.8, 3.313, 10.541], [2.669, 10.062, 5.946], [7.224, 5.044, 11.755], [9.507, 0.617, 8.068], [7.537, 9.067, 8.701], [5.611, 6.534, 8.166], [2.092, 7.518, 5.932], [8.942, 9.605, 8.173], [4.738, 3.371, 6.298], [8.232, 1.481, 11.552], [9.878, 1.015, 9.555], [7.131, 2.637, 7.836], [1.788, 3.089, 7.358], [5.348, 3.466, 16.913], [5.706, 2.26, 7.069], [6.842, 6.506, 5.936], [6.519, 6.091, 12.758], [4.158, 0.608, 8.867], [9.723, 1.751, 10.946], [5.831, 7.568, 12.425], [5.563, 7.41, 10.815], [3.201, 6.015, 11.146], [1.807, 10.376, 10.198], [4.176, 9.443, 10.497], [2.965, 0.997, 12.37], [3.189, 2.298, 13.344], [10.06, 4.834, 10.981], [1.808, 2.898, 5.72], [3.081, 8.616, 6.58], [0.247, 5.57, 18.18], [2.052, 8.991, 23.916], [7.816, 2.57, 17.856], [5.553, 8.988, 23.912], [5.557, 0.159, 20.256], [0.363, 6.822, 19.768], [1.668, 1.132, 18.04], [3.803, 2.591, 23.478], [10.153, 0.787, 15.32], [3.801, 1.335, 19.728], [4.066, 0.123, 18.158], [5.483, 5.413, 20.253], [3.806, 4.061, 22.087], [7.305, 4.059, 22.096], [9.23, 3.98, 18.593], [2.061, 6.548, 23.86], [2.012, 8.038, 19.55], [0.302, 4.064, 22.099], [7.302, 2.586, 23.482], [2.036, 2.15, 14.472], [9.003, 2.639, 20.075], [9.052, 6.547, 23.867], [3.766, 6.905, 19.752], [0.298, 1.356, 19.701], [0.656, 3.26, 19.213], [1.839, 10.352, 15.996], [4.059, 8.157, 18.055], [2.056, 3.739, 23.908], [7.307, 1.334, 21.896], [5.613, 9.295, 18.678], [3.811, 6.589, 21.902], [0.295, 1.338, 21.901], [9.843, 7.576, 14.808], [5.555, 5.178, 22.384], [0.3, 9.309, 22.102], [7.306, 6.587, 21.905], [9.696, 0.707, 18.124], [3.801, 9.309, 22.095], [9.051, 3.738, 23.916], [0.085, 9.129, 15.71], [2.046, 4.433, 18.306], [3.804, 7.84, 23.488], [2.349, 9.355, 17.789], [0.302, 7.842, 23.495], [9.053, 5.179, 22.392], [2.068, 0.356, 20.3], [5.554, 1.295, 23.848], [7.303, 7.839, 23.492], [3.802, 1.334, 21.896], [8.996, 0.013, 20.276], [7.305, 9.306, 22.097], [5.554, 6.545, 23.861], [8.856, 9.313, 18.458], [0.301, 2.591, 23.486], [5.758, 2.651, 19.746], [5.554, 10.423, 22.379], [0.305, 6.59, 21.91], [9.051, 8.99, 23.92], [2.051, 10.426, 22.384], [5.55, 3.737, 23.908], [7.316, 6.653, 19.77], [7.224, 1.305, 15.235], [5.553, 7.909, 20.145], [9.064, 5.36, 20.209], [2.051, 1.299, 23.852], [9.051, 10.426, 22.385], [7.421, 1.466, 19.716], [2.056, 5.18, 22.386], [6.918, 8.744, 12.687], [9.049, 1.296, 23.859], [2.074, 5.55, 20.229], [9.112, 7.828, 19.857], [5.361, 4.175, 18.663], [8.58, 6.05, 14.852], [7.181, 5.043, 18.439], [6.986, 10.28, 13.943], [5.568, 3.846, 15.066], [7.205, 8.023, 18.222], [3.502, 3.2, 19.122], [1.964, 7.892, 16.316], [4.553, 5.264, 14.921], [3.384, 7.576, 14.936], [3.907, 5.495, 18.242], [7.349, 4.446, 14.914], [4.655, 2.442, 14.06], [1.216, 1.788, 16.168], [8.702, 9.669, 16.387], [8.834, 5.242, 11.965], [2.048, 3.46, 16.649], [9.974, 2.81, 16.653], [0.226, 8.784, 17.781], [7.154, 0.131, 18.174], [8.607, 1.275, 16.544], [2.309, 7.657, 11.867]]}, "structure_after_r2SCAN": {"cell_angstrom": [10.5, 10.5, 29.0], "elements": "O Si O Si O O Si Si O Si O Si O O O O Si O O O O Si Si O O O Si O O O O O Si O O O O Si O O O O Si O O Si Si Si O O O Si O O Si O O O O O O Si Si O O O O O Si Si Si Si O O O O O Hf O Hf O Hf O O O O Hf O O O Hf O O O Hf Hf O O O O O Hf O O O Hf O O O O O Hf Hf Hf Hf Hf Hf O O Hf O O O O Hf Hf O Hf O O Hf O Hf O O O O Hf Hf Hf O O O O Ta Hg O Hg Ta O O O O Hg O O O Ta O O O O O O Ta Hg", "tags": "1100011110000011101010000110011010101000100101000000110010011111111111001212111211112212122112111112212212221221121221222122121222221111221212111111111111111111111111", "positions_angstrom": [[1.364, 9.209, 12.618], [6.876, 2.216, 11.016], [5.775, 4.204, 5.341], [0.482, 7.724, 5.984], [7.397, 4.171, 7.351], [2.699, 3.78, 9.811], [5.223, 0.117, 10.056], [1.628, 0.083, 11.79], [6.682, 3.52, 11.978], [7.151, 4.893, 5.904], [1.87, 5.605, 8.22], [2.647, 4.184, 8.23], [4.549, 8.046, 6.242], [10.038, 4.964, 7.216], [6.98, 2.59, 9.447], [6.958, 5.271, 10.155], [6.385, 6.669, 9.6], [0.224, 9.252, 5.44], [7.688, 7.643, 9.424], [6.677, 8.81, 7.355], [5.6, 1.229, 11.179], [1.114, 0.074, 5.893], [10.056, 5.0, 5.585], [2.691, 8.866, 8.146], [0.391, 0.531, 7.261], [1.011, 4.814, 11.751], [2.558, 4.479, 11.3], [0.072, 7.45, 7.56], [1.223, 1.496, 5.112], [10.17, 5.81, 9.718], [0.362, 1.114, 11.938], [8.544, 4.627, 5.08], [3.085, 9.887, 9.342], [0.797, 4.043, 5.104], [3.101, 3.434, 12.386], [3.434, 2.932, 5.396], [6.683, 10.154, 9.541], [5.918, 7.465, 6.873], [4.088, 4.281, 7.495], [10.306, 6.548, 5.102], [4.628, 7.81, 13.301], [8.363, 1.619, 7.446], [0.286, 5.98, 8.24], [9.895, 3.26, 10.509], [2.669, 10.062, 5.946], [7.274, 5.017, 11.725], [9.507, 0.617, 8.068], [7.537, 9.067, 8.701], [5.611, 6.534, 8.166], [2.092, 7.518, 5.932], [8.942, 9.605, 8.173], [4.738, 3.371, 6.298], [8.243, 1.507, 11.556], [9.87, 0.972, 9.562], [7.131, 2.637, 7.836], [1.788, 3.089, 7.358], [5.471, 3.161, 16.737], [5.706, 2.26, 7.069], [6.842, 6.506, 5.936], [6.638, 6.101, 12.727], [4.119, 0.615, 8.904], [9.743, 1.715, 10.948], [5.882, 7.527, 12.361], [5.514, 7.301, 10.784], [3.284, 5.909, 11.317], [1.762, 10.228, 10.184], [4.208, 9.387, 10.469], [3.008, 0.827, 12.212], [3.27, 2.072, 13.241], [10.119, 4.779, 10.97], [1.808, 2.898, 5.72], [3.081, 8.616, 6.58], [0.327, 5.14, 18.052], [2.138, 8.556, 23.781], [7.903, 2.183, 17.739], [5.638, 8.554, 23.777], [5.64, -0.28, 20.125], [0.432, 6.372, 19.661], [1.706, 0.699, 17.899], [3.889, 2.156, 23.343], [10.259, 0.44, 15.179], [3.914, 0.92, 19.606], [4.142, -0.275, 18.029], [5.563, 4.982, 20.116], [3.891, 3.626, 21.952], [7.39, 3.624, 21.961], [9.314, 3.562, 18.486], [2.147, 6.113, 23.726], [2.058, 7.596, 19.401], [0.388, 3.629, 21.965], [7.388, 2.152, 23.348], [2.12, 1.82, 14.347], [9.097, 2.212, 19.964], [9.138, 6.112, 23.733], [3.839, 6.486, 19.618], [0.379, 0.937, 19.578], [0.755, 2.831, 19.1], [1.972, 9.977, 15.838], [4.111, 7.752, 17.933], [2.142, 3.304, 23.773], [7.392, 0.899, 21.762], [5.682, 8.874, 18.539], [3.897, 6.154, 21.767], [0.381, 0.903, 21.767], [9.994, 7.276, 14.565], [5.641, 4.743, 22.249], [0.386, 8.874, 21.968], [7.391, 6.152, 21.771], [9.721, 0.337, 18.02], [3.887, 8.874, 21.961], [9.136, 3.303, 23.781], [0.19, 8.806, 15.536], [2.128, 4.015, 18.196], [3.89, 7.405, 23.354], [2.405, 8.974, 17.676], [0.388, 7.407, 23.361], [9.138, 4.744, 22.257], [2.167, -0.075, 20.153], [5.64, 0.86, 23.713], [7.389, 7.404, 23.357], [3.887, 0.899, 21.762], [9.069, -0.435, 20.138], [7.391, 8.871, 21.963], [5.64, 6.11, 23.727], [8.923, 8.91, 18.292], [0.387, 2.156, 23.351], [5.844, 2.203, 19.579], [5.639, 9.988, 22.244], [0.39, 6.155, 21.776], [9.136, 8.555, 23.785], [2.137, 9.991, 22.25], [5.636, 3.302, 23.774], [7.402, 6.244, 19.625], [7.315, 1.165, 15.112], [5.638, 7.479, 19.999], [9.16, 4.942, 20.091], [2.137, 0.864, 23.718], [9.137, 9.992, 22.251], [7.522, 1.035, 19.581], [2.142, 4.745, 22.251], [6.924, 8.766, 12.43], [9.135, 0.861, 23.724], [2.164, 5.118, 20.1], [9.204, 7.405, 19.671], [5.442, 3.754, 18.526], [8.741, 5.759, 14.72], [7.278, 4.645, 18.328], [7.029, 10.202, 13.778], [5.749, 3.535, 14.896], [7.279, 7.608, 18.068], [3.605, 2.78, 18.98], [1.999, 7.516, 16.205], [4.743, 4.953, 14.736], [3.47, 7.31, 14.876], [3.988, 5.085, 18.114], [7.527, 4.159, 14.79], [4.755, 2.152, 13.909], [1.328, 1.404, 16.046], [8.774, 9.339, 16.212], [8.883, 5.138, 11.952], [2.182, 3.043, 16.546], [10.084, 2.422, 16.555], [0.294, 8.48, 17.607], [7.216, -0.283, 18.034], [8.71, 0.924, 16.41], [2.331, 7.558, 11.933]]}, "run_times": ["melt and quench of 2 cells with the learned potential PET-MAD, 64 runs (166 atoms): 2,967 to 5,848 s each on 4 vCPUs (AMD EPYC, Intel Xeon).", "r²SCAN relaxation, 120 runs (166 atoms): 178 to 1,209 s each on 16 vCPUs (AMD EPYC, Intel Xeon).", "HSE06 single point, 3 runs (166 atoms): 631 to 930 s each on 16 vCPUs (AMD EPYC, Intel Xeon)."]}